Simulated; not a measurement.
{"series": "Ti on Ga in α-Ga₂O₃", "what_changes": "the dopant's concentration, and with it the shape of its ordered array", "about": "These values are gathered from the members' own records, and the series may have further members that aren't given here. A pair of members is compared in the methods that have both. The methods disagree on it if two put it in opposite orders, each by more than any stated margin, and it's otherwise too close to tell if one is within that margin. Signs are counted likewise. A percentage is null where the mean size is within the margin. Agreement between methods doesn't show that they're right.", "quantities": [{"quantity": "free electrons for each dopant, with holes negative", "methods_and_checks": ["Plane-wave PAW calculations in VASP 6.6.1 (our patched build) of ordered supercells with the undoped lattice, on r²SCAN's structures (with rVV10 in a layered host), with no spin–orbit coupling. Our own script unfolds their bands onto the host's."], "members": [{"member": "1.56% of the Ga sites (6.5×10²⁰ cm⁻³)", "note": "It lowers its site's symmetry to the point group 1. Another site or form lies close, and the other methods might prefer it. In r²SCAN, TASK and LAK it has a moment. In r²SCAN its own states pin the Fermi level, so its carriers are a rough estimate, which is very sensitive to its bonds and the k-mesh. In TASK and LAK other states lie between the host's edges, so the cell's own gap is narrower.", "r²SCAN": 0.12, "TASK": 0.0, "LAK": 0.0}, {"member": "3.12% of the Ga sites (1.3×10²¹ cm⁻³)", "note": "It lowers its site's symmetry to the point group 1. Another site or form lies close, and the other methods might prefer it. In HSE06, r²SCAN, TASK and LAK it has a moment. In r²SCAN its own states pin the Fermi level, so its carriers are a rough estimate, which is very sensitive to its bonds and the k-mesh. In HSE06, TASK and LAK other states lie between the host's edges, so the cell's own gap is narrower.", "HSE06": 0.0, "r²SCAN": 0.03, "TASK": 0.0, "LAK": 0.0}, {"member": "6.25% of the Ga sites (2.6×10²¹ cm⁻³)", "note": "It lowers its site's symmetry to the point group 1. Another site or form lies close, and the other methods might prefer it. In HSE06, r²SCAN, TASK and LAK it has a moment. In HSE06, TASK and LAK other states lie between the host's edges, so the cell's own gap is narrower.", "HSE06": 0.0, "r²SCAN": 0.0, "TASK": 0.0, "LAK": 0.0}], "agreement": {"margin": 0.15, "all methods": {"on_each_member's_sign": {"agree": 0, "disagree": 0, "too_close_to_tell": 3}, "on_each_pair's_order": {"agree": 0, "disagree": 0, "too_close_to_tell": 3}}, "TASK against r²SCAN": {"on_each_member's_sign": {"agree": 0, "disagree": 0, "too_close_to_tell": 3}, "on_each_pair's_order": {"agree": 0, "disagree": 0, "too_close_to_tell": 3}, "mean_difference": -0.05, "mean_absolute_difference_as_percent_of_the_mean_size": null, "mean_absolute_difference_in_changes_between_members_as_percent_of_their_mean_size": null}, "LAK against r²SCAN": {"on_each_member's_sign": {"agree": 0, "disagree": 0, "too_close_to_tell": 3}, "on_each_pair's_order": {"agree": 0, "disagree": 0, "too_close_to_tell": 3}, "mean_difference": -0.05, "mean_absolute_difference_as_percent_of_the_mean_size": null, "mean_absolute_difference_in_changes_between_members_as_percent_of_their_mean_size": null}, "HSE06 against r²SCAN": {"on_each_member's_sign": {"agree": 0, "disagree": 0, "too_close_to_tell": 2}, "on_each_pair's_order": {"agree": 0, "disagree": 0, "too_close_to_tell": 1}, "mean_difference": -0.015, "mean_absolute_difference_as_percent_of_the_mean_size": null, "mean_absolute_difference_in_changes_between_members_as_percent_of_their_mean_size": null}}}, {"quantity": "the gap between the cell's own filled and empty bands, at the undoped lattice, in eV", "methods_and_checks": ["Plane-wave PAW calculations in VASP 6.6.1 (our patched build) of ordered supercells with the undoped lattice, on r²SCAN's structures (with rVV10 in a layered host), with no spin–orbit coupling. Our own script unfolds their bands onto the host's. It's over the k-points that were run, and counts the dopant's own bands. It's negative where they overlap, and isn't given where the carriers are clearly free or a band is partly filled. "], "members": [{"member": "1.56% of the Ga sites (6.5×10²⁰ cm⁻³)", "note": "It lowers its site's symmetry to the point group 1. Another site or form lies close, and the other methods might prefer it. In r²SCAN, TASK and LAK it has a moment. In r²SCAN its own states pin the Fermi level, so its carriers are a rough estimate, which is very sensitive to its bonds and the k-mesh. In TASK and LAK other states lie between the host's edges, so the cell's own gap is narrower.", "TASK": 0.422, "LAK": 0.068}, {"member": "3.12% of the Ga sites (1.3×10²¹ cm⁻³)", "note": "It lowers its site's symmetry to the point group 1. Another site or form lies close, and the other methods might prefer it. In HSE06, r²SCAN, TASK and LAK it has a moment. In r²SCAN its own states pin the Fermi level, so its carriers are a rough estimate, which is very sensitive to its bonds and the k-mesh. In HSE06, TASK and LAK other states lie between the host's edges, so the cell's own gap is narrower.", "HSE06": 1.365, "TASK": 0.35, "LAK": 0.078}, {"member": "6.25% of the Ga sites (2.6×10²¹ cm⁻³)", "note": "It lowers its site's symmetry to the point group 1. Another site or form lies close, and the other methods might prefer it. In HSE06, r²SCAN, TASK and LAK it has a moment. In HSE06, TASK and LAK other states lie between the host's edges, so the cell's own gap is narrower.", "HSE06": 1.578, "r²SCAN": -0.079, "TASK": 0.551, "LAK": 0.203}], "agreement": {"margin": 0.01, "all methods": {"on_each_member's_sign": {"agree": 2, "disagree": 1}, "on_each_pair's_order": {"agree": 2, "disagree": 0, "too_close_to_tell": 1}}, "LAK against TASK": {"on_each_member's_sign": {"agree": 3, "disagree": 0}, "on_each_pair's_order": {"agree": 2, "disagree": 0, "too_close_to_tell": 1}, "mean_difference": -0.325, "mean_absolute_difference_as_percent_of_the_mean_size": 73.6, "mean_absolute_difference_in_changes_between_members_as_percent_of_their_mean_size": 40.8}, "HSE06 against TASK": {"on_each_member's_sign": {"agree": 2, "disagree": 0}, "on_each_pair's_order": {"agree": 1, "disagree": 0}, "mean_difference": 1.02, "mean_absolute_difference_as_percent_of_the_mean_size": 226.6, "mean_absolute_difference_in_changes_between_members_as_percent_of_their_mean_size": 6.0}}}, {"quantity": "the change in the gap between the host's band edges, at the undoped lattice, in eV", "methods_and_checks": ["Plane-wave PAW calculations in VASP 6.6.1 (our patched build) of ordered supercells with the undoped lattice, on r²SCAN's structures (with rVV10 in a layered host), with no spin–orbit coupling. Our own script unfolds their bands onto the host's. None of these functionals has the carriers' dynamical screening, which narrows a real doped crystal's gap, and only the hybrid has part of their exchange. The gap's narrowing by carriers missed our check: for Si in β-Ga₂O₃ and Zn in GaAs, HSE06 gave only about 12% of that inferred from measurements, and the meta-GGAs about 5%. For 11 isovalent dopants in tetrahedral hosts and In₂O₃, HSE06's change of gap, with the lattice free, always had the measured sign, and a median error of 0.02 eV, or 18% (15 to 34% in the meta-GGAs). It missed our check on the differences between one host's dopants. The array's shape matters. For 147 dopants in two shapes of cell, scaled to one concentration, r²SCAN's change of gap differed by a median of 0.012 eV (28% of it), and for one in ten by over 0.04 eV, or more than its own size. The edges are the host's own, at 0.45 of the way from Γ to X and at Γ, and each is the mean of any states that the dopant splits, at one k-point of the cell. Its own states, a split-off one or another valley may lie further into the gap."], "members": [{"member": "1.56% of the Ga sites (6.5×10²⁰ cm⁻³)", "note": "It lowers its site's symmetry to the point group 1. Another site or form lies close, and the other methods might prefer it. In r²SCAN, TASK and LAK it has a moment. In r²SCAN its own states pin the Fermi level, so its carriers are a rough estimate, which is very sensitive to its bonds and the k-mesh. In TASK and LAK other states lie between the host's edges, so the cell's own gap is narrower.", "r²SCAN": 0.06, "TASK": 0.06, "LAK": 0.06}, {"member": "3.12% of the Ga sites (1.3×10²¹ cm⁻³)", "note": "It lowers its site's symmetry to the point group 1. Another site or form lies close, and the other methods might prefer it. In HSE06, r²SCAN, TASK and LAK it has a moment. In r²SCAN its own states pin the Fermi level, so its carriers are a rough estimate, which is very sensitive to its bonds and the k-mesh. In HSE06, TASK and LAK other states lie between the host's edges, so the cell's own gap is narrower.", "HSE06": 0.119, "r²SCAN": 0.121, "TASK": 0.119, "LAK": 0.12}, {"member": "6.25% of the Ga sites (2.6×10²¹ cm⁻³)", "note": "It lowers its site's symmetry to the point group 1. Another site or form lies close, and the other methods might prefer it. In HSE06, r²SCAN, TASK and LAK it has a moment. In HSE06, TASK and LAK other states lie between the host's edges, so the cell's own gap is narrower.", "HSE06": 0.258, "r²SCAN": 0.259, "TASK": 0.256, "LAK": 0.258}], "agreement": {"margin": 0.01, "all methods": {"on_each_member's_sign": {"agree": 3, "disagree": 0}, "on_each_pair's_order": {"agree": 3, "disagree": 0}}, "TASK against r²SCAN": {"on_each_member's_sign": {"agree": 3, "disagree": 0}, "on_each_pair's_order": {"agree": 3, "disagree": 0}, "mean_difference": -0.00167, "mean_absolute_difference_as_percent_of_the_mean_size": 1.1, "mean_absolute_difference_in_changes_between_members_as_percent_of_their_mean_size": 1.5}, "LAK against r²SCAN": {"on_each_member's_sign": {"agree": 3, "disagree": 0}, "on_each_pair's_order": {"agree": 3, "disagree": 0}, "mean_difference": -0.000667, "mean_absolute_difference_as_percent_of_the_mean_size": 0.5, "mean_absolute_difference_in_changes_between_members_as_percent_of_their_mean_size": 0.5}, "HSE06 against r²SCAN": {"on_each_member's_sign": {"agree": 2, "disagree": 0}, "on_each_pair's_order": {"agree": 1, "disagree": 0}, "mean_difference": -0.0015, "mean_absolute_difference_as_percent_of_the_mean_size": 0.8, "mean_absolute_difference_in_changes_between_members_as_percent_of_their_mean_size": 0.7}}}, {"quantity": "the change in the gap once the lattice is free, in eV", "methods_and_checks": ["Plane-wave PAW calculations in VASP 6.6.1 (our patched build) of ordered supercells with the undoped lattice, on r²SCAN's structures (with rVV10 in a layered host), with no spin–orbit coupling. Our own script unfolds their bands onto the host's. None of these functionals has the carriers' dynamical screening, which narrows a real doped crystal's gap, and only the hybrid has part of their exchange. The gap's narrowing by carriers missed our check: for Si in β-Ga₂O₃ and Zn in GaAs, HSE06 gave only about 12% of that inferred from measurements, and the meta-GGAs about 5%. For 11 isovalent dopants in tetrahedral hosts and In₂O₃, HSE06's change of gap, with the lattice free, always had the measured sign, and a median error of 0.02 eV, or 18% (15 to 34% in the meta-GGAs). It missed our check on the differences between one host's dopants. The array's shape matters. For 147 dopants in two shapes of cell, scaled to one concentration, r²SCAN's change of gap differed by a median of 0.012 eV (28% of it), and for one in ten by over 0.04 eV, or more than its own size. The edges are the host's own, at 0.45 of the way from Γ to X and at Γ, and each is the mean of any states that the dopant splits, at one k-point of the cell. Its own states, a split-off one or another valley may lie further into the gap. To that is added the undoped host's change of gap, in r²SCAN, under the strain that would free the doped cell."], "members": [{"member": "1.56% of the Ga sites (6.5×10²⁰ cm⁻³)", "note": "It lowers its site's symmetry to the point group 1. Another site or form lies close, and the other methods might prefer it. In r²SCAN, TASK and LAK it has a moment. In r²SCAN its own states pin the Fermi level, so its carriers are a rough estimate, which is very sensitive to its bonds and the k-mesh. In TASK and LAK other states lie between the host's edges, so the cell's own gap is narrower.", "r²SCAN": 0.037, "TASK": 0.037, "LAK": 0.037}, {"member": "3.12% of the Ga sites (1.3×10²¹ cm⁻³)", "note": "It lowers its site's symmetry to the point group 1. Another site or form lies close, and the other methods might prefer it. In HSE06, r²SCAN, TASK and LAK it has a moment. In r²SCAN its own states pin the Fermi level, so its carriers are a rough estimate, which is very sensitive to its bonds and the k-mesh. In HSE06, TASK and LAK other states lie between the host's edges, so the cell's own gap is narrower.", "HSE06": 0.068, "r²SCAN": 0.07, "TASK": 0.068, "LAK": 0.069}], "agreement": {"margin": 0.01, "all methods": {"on_each_member's_sign": {"agree": 2, "disagree": 0}, "on_each_pair's_order": {"agree": 1, "disagree": 0}}, "TASK against r²SCAN": {"on_each_member's_sign": {"agree": 2, "disagree": 0}, "on_each_pair's_order": {"agree": 1, "disagree": 0}, "mean_difference": -0.001, "mean_absolute_difference_as_percent_of_the_mean_size": 1.9, "mean_absolute_difference_in_changes_between_members_as_percent_of_their_mean_size": 6.1}, "LAK against r²SCAN": {"on_each_member's_sign": {"agree": 2, "disagree": 0}, "on_each_pair's_order": {"agree": 1, "disagree": 0}, "mean_difference": -0.0005, "mean_absolute_difference_as_percent_of_the_mean_size": 0.9, "mean_absolute_difference_in_changes_between_members_as_percent_of_their_mean_size": 3.0}}}, {"quantity": "the Fermi level's depth into the conduction band, in eV", "methods_and_checks": ["Plane-wave PAW calculations in VASP 6.6.1 (our patched build) of ordered supercells with the undoped lattice, on r²SCAN's structures (with rVV10 in a layered host), with no spin–orbit coupling. Our own script unfolds their bands onto the host's. The rise of the absorption edge, or of the Fermi level over the valence edge, missed our check: for 10 donors in oxides and GaN, HSE06's was always above the measured one, by a median of 0.24 eV, or 82%, and the meta-GGAs' by 0.23 to 0.29 eV. It had the right order in 39 of the 41 pairs of one lab's samples that differ by over 0.05 eV. Between two shapes of cell, for 120 donors and acceptors in r²SCAN, the dopant's effect on the Fermi level differed by a median of 0.006 eV (2% of its depth), and for one in ten by over 0.04 eV (9%). Its effect on the mass differed by under 4% of the mass for nine in ten."], "members": [{"member": "1.56% of the Ga sites (6.5×10²⁰ cm⁻³)", "note": "It lowers its site's symmetry to the point group 1. Another site or form lies close, and the other methods might prefer it. In r²SCAN, TASK and LAK it has a moment. In r²SCAN its own states pin the Fermi level, so its carriers are a rough estimate, which is very sensitive to its bonds and the k-mesh. In TASK and LAK other states lie between the host's edges, so the cell's own gap is narrower.", "r²SCAN": 0.248}, {"member": "3.12% of the Ga sites (1.3×10²¹ cm⁻³)", "note": "It lowers its site's symmetry to the point group 1. Another site or form lies close, and the other methods might prefer it. In HSE06, r²SCAN, TASK and LAK it has a moment. In r²SCAN its own states pin the Fermi level, so its carriers are a rough estimate, which is very sensitive to its bonds and the k-mesh. In HSE06, TASK and LAK other states lie between the host's edges, so the cell's own gap is narrower.", "r²SCAN": 0.158}]}, {"quantity": "the lattice's mean linear strain over the dopants' density, in Å³"}]}